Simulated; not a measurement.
{"formula": "Pd8Al2Te", "space_group": "C2/m", "property": "relaxed structure and formation energy", "method": {"name": "r²SCAN", "program": "dft", "known_error": "On alloys and other crystals with few anions or none in our tests, it missed measured formation enthalpies by 0.05 eV per atom and volumes by 1.5% on average. Its competing phases and elements may have used any of our builds. Put on one zero, their energies agreed within 0.13 meV per atom in nine of ten, but about one magnetic run in fifty ended in another state."}, "notes": ["The values with spin–orbit coupling rest on a further run, with no atom moved. All the others leave it out.", "The hull is built from a list of measured and predicted phases of these elements, in the same method. Most of those were relaxed by a learned potential and then loosely by DFT, which in a few left the potential's cell as it was.", "In our tests the cohesive energies of 22 transition metals missed by 0.4 eV per atom on average, and a compound carries its elements' errors in proportion.", "The states at the Fermi level are averaged over about 0.1 eV.", "A label such as Pd1 counts that element's sites, in the structure's order.", "The formation energy is relative to fcc Pd (ferromagnetic in r²SCAN, unlike the real metal; the moments lower that metal by about 10 meV per Pd atom), fcc Al and trigonal Te.", "Our list of phases has no other structure of this formula, so none was compared."], "structure": {"cell": {"a": 14.805, "b": 4.024, "c": 6.131, "beta": 108.96}, "sites": [["Pd", "4i", 0.0972, 0, 0.4676], ["Pd", "4i", 0.172, 0, 0.9478], ["Pd", "4i", 0.3036, 0, 0.7065], ["Pd", "4i", 0.4674, 0, 0.2547], ["Al", "4i", 0.3088, 0, 0.3105], ["Te", "2a", 0, 0, 0]], "relaxed_in": "r²SCAN", "before_relaxation": {"source": "a calculated one from the Alexandria database", "space_group": "C2/m", "cell": {"a": 14.712, "b": 4.078, "c": 6.211, "beta": 108.95}, "sites": [["Pd", "4i", 0.098, 0, 0.4675], ["Pd", "4i", 0.1728, 0, 0.9446], ["Pd", "4i", 0.3097, 0, 0.7181], ["Pd", "4i", 0.4673, 0, 0.2548], ["Al", "4i", 0.3062, 0, 0.3156], ["Te", "2a", 0, 0, 0]]}}, "values": {"formation_energy_eV_per_atom": -0.55, "energy_above_hull_meV_per_atom": 18, "cohesive_energy_eV_per_atom": 4.39, "band_gap_eV": 0.0, "states_at_fermi_level_per_eV_per_atom": 0.42, "unenhanced_sommerfeld_coefficient_mJ_per_K2_per_mol_of_atoms": 1.0, "density_g_per_cm3": 9.93, "volume_Å3_per_atom": 15.7, "magnetic_order": "none", "formation_energy_with_spin_orbit_eV_per_atom": -0.542, "band_gap_with_spin_orbit_eV": 0.0, "states_at_fermi_level_with_spin_orbit_per_eV_per_atom": 0.43, "dimensions_of_bonding": 3, "is_polar": false, "nearest_neighbours_Å": {"Pd–Al": 2.45, "Pd–Te": 2.67}, "neighbours": {"Pd1": "2 Al at 2.57 Å, 1 Te at 2.76 Å and 9 Pd at 2.79 to 3.03 Å", "Pd2": "3 Al (1 at 2.47 and 2 at 2.63 Å), 1 Te at 2.67 Å and 8 Pd at 2.79 to 2.97 Å", "Pd3": "3 Al (1 at 2.45 and 2 at 2.59 Å) and 6 Pd at 2.80 to 2.93 Å", "Pd4": "1 Al at 2.48 Å, 2 Te at 2.68 Å and 7 Pd at 2.80 to 2.99 Å", "Al": "9 Pd at 2.45 to 2.63 Å", "Te": "8 Pd (2 at 2.67, 4 at 2.68 and 2 at 2.76 Å) [distorted TePd₈ cube]"}, "shortest_distances_of_other_pairs_Å": {"Al–Al": 3.89}, "lowest_mixture_of_other_formulas": [{"formula": "Pd13Al5", "space_group": "C2/m", "share_of_atoms": 0.477, "formation_energy_eV_per_atom": -0.714, "structure_is_by_analogy": true}, {"formula": "Pd5Al", "space_group": "Pnma", "share_of_atoms": 0.295, "formation_energy_eV_per_atom": -0.463, "structure_is_from": "the Materials Project"}, {"formula": "Pd3Te2", "space_group": "R32", "share_of_atoms": 0.227, "formation_energy_eV_per_atom": -0.398, "structure_is_from": "OQMD"}], "energy_above_that_mixture_meV_per_atom": 18}, "notes_on_the_results": {"notes": ["DFT reaches this structure both by itself and after a learned potential has taken the relaxation's first steps. No distortion of lower symmetry was looked for, except any that an order of spins or orbitals brings, so the crystal may be unstable against one.", "No lower state came from starting with parallel spins."]}, "run_times": {"relaxation_and_ground_state": ["The learned potential PET-MAD, first guess at the structure, which DFT may not use (11 atoms): 15 s on 4 vCPUs (AMD EPYC).", "r²SCAN single point, 3 runs (11 atoms): from 12 s (200 k-points, light settings) to 16 s (60 k-points, spin-polarised) on 4 vCPUs (AMD EPYC), summing to 44 s.", "r²SCAN single point, 3 runs (11 atoms): from 8 s (200 k-points, spin-polarised, light settings) to 14 s (560 k-points) on 16 vCPUs (AMD EPYC), summing to 31 s.", "r²SCAN relaxation, 3 runs (11 atoms): from 9 s (96 k-points, 4 steps) to 28 s (560 k-points, 5 steps) on 16 vCPUs (AMD EPYC), summing to 58 s.", "r²SCAN single point with band energies (11 atoms, 288 k-points, bands at 372 k-points): 13 s on 16 vCPUs (AMD EPYC).", "r²SCAN single point with density of states (11 atoms, 135 k-points, 1,080-point k-mesh for the density of states): 12 s on 16 vCPUs (AMD EPYC).", "r²SCAN+SOC single point with density of states (11 atoms, 135 k-points, 1,080-point k-mesh for the density of states): 37 s on 16 vCPUs (AMD EPYC).", "Together these used 44 vCPU-minutes."]}}